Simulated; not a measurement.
{"formula": "Ba3NiO5", "space_group": "I4/mcm", "property": "electric field gradients and quadrupole couplings", "method": {"name": "r²SCAN+U (U = 2.4 eV on Ni)", "program": "our DFT code", "known_error": "In our tests on 74 crystals, none a known magnet or with a U, 83 quadrupole couplings lay typically 10% from the measured ones, but small ones can be far off, and in four salts with nearly degenerate d orbitals Fe's Mössbauer splittings were mostly 1.6 to 3 times too large."}, "notes": ["The gradients are for atoms at rest. Vzz is the tensor's principal value of largest size. A coupling is the size of eQVzz/h, for the isotope's tabulated quadrupole moment Q (Stone, IAEA, INDC(NDS)-0833, 2021). A site's number counts its element's sites in the structure's order.", "The gradient at Ni is less sure than the known error says. In our repeats of gradients over 0.3 × 10²¹ V/m² that passed our other checks, our DFT code's and VASP's sizes differed by over a quarter at 17 of 48 sites of Ni and 12 of 44 of Ir, against 4% of all others.", "The remaining notes are on the crystal's structure and ground state.", "r²SCAN+U can choose the wrong magnetic order, or give one to a crystal that really has none."], "caution": "Some of these results are doubtful; see the notes after them.", "values": {"sites": {"Ba1": {"Vzz_1e21_V_per_m2": -4.68, "asymmetry": 0.15, "isotope": "137Ba", "quadrupole_coupling_size_MHz": 26.7, "highest_NQR_line_MHz": 13.4}, "Ba2": {"Vzz_1e21_V_per_m2": -11.4, "asymmetry": 0.25, "isotope": "137Ba", "quadrupole_coupling_size_MHz": 65.2, "highest_NQR_line_MHz": 33.0}, "Ni": {"Vzz_1e21_V_per_m2": 4.23, "asymmetry": 0.04, "isotope": "61Ni", "quadrupole_coupling_size_MHz": 16.6, "highest_NQR_line_MHz": 8.28}, "O1": {"Vzz_1e21_V_per_m2": 6.85, "asymmetry": 0.26, "Vzz_axis": "at right angles to c (towards a neighbouring Ba)", "isotope": "17O", "quadrupole_coupling_size_MHz": 4.24, "highest_NQR_line_MHz": 1.26}, "O2": {"Vzz_1e21_V_per_m2": -3.97, "asymmetry": 0.89, "isotope": "17O", "quadrupole_coupling_size_MHz": 2.46, "highest_NQR_line_MHz": 0.662}}}, "structure": {"cell": {"a": 7.257, "c": 11.617}, "sites": [["Ba", "4a", 0, 0, 0.25], ["Ba", "8h", 0.1741, 0.6741, 0], ["Ni", "4b", 0, 0.5, 0.25], ["O", "4c", 0, 0, 0], ["O", "16l", 0.1395, 0.6395, 0.3463]], "relaxed_in": "r²SCAN+U (U = 2.4 eV on Ni)", "starting_structure": "a calculated one from the Alexandria database"}, "ground_state": {"method": "r²SCAN+U", "program": "our DFT code", "energy_above_hull_meV_per_atom": 68, "magnetic_order": "ferromagnetic"}, "notes_on_the_results": {"notes": ["By Löwdin's projections, O1's p orbital along the axis of Vzz holds 1.49 electrons, and the two across it 1.70 each on average; O2's p orbital along the axis of Vzz holds 1.73 electrons, and the two across it 1.61 each on average. These counts move charge from anions to cations, so they compare only between sites with like neighbours, and to about 0.03 electron. In our tests such counts followed large changes of a gradient, but not always those of about 10%.", "At Ba1, Ba2 and Ni, a coarser mesh of k-points may change the gradient by up to a quarter, or by 0.04 × 10²¹ V/m² where it is small.", "The gradients are those of the magnetic state, whose order, uneven filling of the orbitals or slight distortion can give a site a gradient or an asymmetry that the structure's symmetry forbids. Where it makes a site's atoms differ, the largest is given. Vzz runs from ±3.81 to 3.97 at O2 and from −11.4 to −4.3 at Ba2. An NQR line leaves out the hyperfine field of that order, which would split it.", "Where the asymmetry is near 1, Vzz's sign and axis say little.", "The remaining notes are on the crystal's structure and ground state.", "A distortion to a lower symmetry strains the crystal by up to 0.6% and shifts atoms by up to 0.01 Å, which is averaged out in the structure that is given.", "The electrons with a U may settle in several states, and this is the lowest that a search found in this cell.", "The crystal comes out as a metal with its U, which suits insulators: a U favours moments, and an order of charges or orbitals that would open a gap can be missed."]}, "run_times": {"this_property": ["Our DFT code, r²SCAN+U single point with electric field gradients, 2 runs (18 atoms, spin-polarised): 64 s (7×7×7 k-mesh) and 1.8 min (9×9×9 k-mesh) on 16 vCPUs (AMD EPYC).", "Our DFT code, r²SCAN+U single point (18 atoms, 7×7×7 k-mesh, spin-polarised): 64 s on 16 vCPUs (AMD EPYC).", "Together these used 62 vCPU-minutes."]}}